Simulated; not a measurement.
{"formula": "Ti5CuZn2", "space_group": "I4/mmm", "property": "a calculation that gave no result", "of": {"calculation": "magnetocrystalline anisotropy", "settings": {"functional": "r2SCAN", "self-consistent": false}}, "method": {"name": "magnetocrystalline anisotropy, for the crystal as relaxed in r²SCAN", "program": "dft"}, "notes": ["The remaining notes are on the crystal's structure and ground state.", "r²SCAN can give a metal moments that are too large, or that the real one lacks, and can choose the wrong order."], "structure": {"cell": {"a": 3.928, "c": 16.167}, "sites": [["Ti", "2a", 0, 0, 0], ["Ti", "8g", 0, 0.5, 0.1275], ["Cu", "2b", 0, 0, 0.5], ["Zn", "4e", 0, 0, 0.2512]], "relaxed_in": "r²SCAN", "starting_structure": "a calculated one from the Alexandria database"}, "ground_state": {"method": "r²SCAN", "program": "dft", "energy_above_hull_meV_per_atom": 72, "magnetic_order": "antiferromagnetic"}, "notes_on_the_results": {"notes": ["The anisotropy is not settled, since the spins' response to spin–orbit coupling could not be solved."]}, "run_times": {"this_calculation": ["r²SCAN single point with force-theorem magnetic anisotropy, stopped by an error (16 atoms, 200 k-points, spin-polarised): 43 s on 16 vCPUs (AMD EPYC)."]}}